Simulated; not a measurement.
{"formula": "Hf2CTe", "space_group": "R3m", "property": "electric field gradients and quadrupole couplings", "method": {"name": "r²SCAN", "program": "dft", "known_error": "In our tests on 74 crystals, 83 quadrupole couplings of various elements lay typically 10% from the measured ones, and within 25% four times in five, though small ones can be far off."}, "notes": ["The gradients are for atoms at rest. Vzz is the tensor's principal value of largest size. A coupling is the size of eQVzz/h, for the isotope's tabulated quadrupole moment Q (Stone, IAEA, INDC(NDS)-0833, 2021). A site's number counts its element's sites in the structure's order.", "Spin–orbit coupling is left out, which can move the gradients at and beside Hf and Te. In our tests it moved some heavy elements' by next to nothing, and Bi's in Bi₂Se₃ by over half."], "caution": "Some of these results are doubtful; see the notes after them.", "structure": {"cell": {"a": 3.504, "c": 19.783}, "sites": [["Hf", "3a", 0, 0, 0], ["Hf", "3a", 0, 0, 0.2157], ["C", "3a", 0, 0, 0.604], ["Te", "3a", 0, 0, 0.7734]], "relaxed_in": "r²SCAN", "starting_structure": "a calculated one from the Alexandria database"}, "values": {"sites": {"Hf1": {"Vzz_1e21_V_per_m2": 8.66, "asymmetry": 0.0, "Vzz_axis": "along c", "isotope": "177Hf", "quadrupole_coupling_size_MHz": 706, "highest_NQR_line_MHz": 151}, "Hf2": {"Vzz_1e21_V_per_m2": 12.2, "asymmetry": 0.0, "Vzz_axis": "along c", "isotope": "177Hf", "quadrupole_coupling_size_MHz": 991, "highest_NQR_line_MHz": 212}, "C": {"Vzz_1e21_V_per_m2": -0.18, "asymmetry": 0.0}, "Te": {"Vzz_1e21_V_per_m2": 13.0, "asymmetry": 0.0}}}, "ground_state": {"method": "r²SCAN", "program": "dft", "energy_above_hull_meV_per_atom": 40, "magnetic_order": "none"}, "notes_on_the_results": {"notes": ["At C and Te, a coarser mesh of k-points may change the gradient by up to a quarter, or by 0.04 × 10²¹ V/m² where it is small.", "The remaining notes are on the crystal's structure and ground state.", "Another structure of this formula, one built by analogy with a form of Hf₂CS, in space group P6_3/mmc, lies 17 meV per atom below the crystal."]}, "run_times": {"this_property": ["r²SCAN single point with electric field gradients (4 atoms, 16,384 k-points): 35 s on 16 vCPUs (Intel Xeon).", "r²SCAN single point with electric field gradients (4 atoms, 6,250 k-points): 87 s on 4 vCPUs (Intel Xeon).", "Together these used 15 vCPU-minutes."]}}